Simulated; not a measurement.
{"formula": "Na2RaSi2O6", "space_group": "P2_1", "property": "electric field gradients and quadrupole couplings", "method": {"name": "r²SCAN", "program": "dft", "known_error": "In our tests on 74 crystals, 83 quadrupole couplings of various elements lay typically 10% from the measured ones, and within 25% four times in five, though small ones can be far off."}, "notes": ["The gradients are for atoms at rest. Vzz is the tensor's principal value of largest size. A coupling is the size of eQVzz/h, for the isotope's tabulated quadrupole moment Q (Stone, IAEA, INDC(NDS)-0833, 2021). A site's number counts its element's sites in the structure's order.", "We haven't compared a gradient at Ra with measurement, so the known error doesn't cover it.", "The values leave out spin–orbit coupling.", "The remaining notes are on the crystal's structure and ground state.", "Nearly all the compounds of Ra from which the hull is built are copies of like elements' compounds, so a missing competing phase is likelier than usual.", "The gap in r²SCAN is typically 20 to 30% too narrow, by our tests."], "caution": "Some of these results are doubtful; see the notes after them.", "structure": {"cell": {"a": 5.789, "b": 4.803, "c": 11.524, "beta": 91.79}, "sites": [["Na", "2a", 0.178, 0, 0.4862], ["Na", "2a", 0.3048, 0.497, 0.3267], ["Ra", "2a", 0.2522, 0.9874, 0.0992], ["Si", "2a", 0.2255, 0.0455, 0.7997], ["Si", "2a", 0.3244, 0.5391, 0.6491], ["O", "2a", 0.007, 0.4711, 0.1347], ["O", "2a", 0.1858, 0.3697, 0.7521], ["O", "2a", 0.2213, 0.4778, 0.5215], ["O", "2a", 0.2579, 0.8715, 0.6766], ["O", "2a", 0.4022, 0.9949, 0.3285], ["O", "2a", 0.4581, 0.0135, 0.8782]], "relaxed_in": "r²SCAN", "starting_structure": "a guess, made by putting other elements into another crystal's structure, with its cell estimated from like compounds, by learned potentials and a fit to DFT's volumes"}, "values": {"sites": {"Na1": {"Vzz_1e21_V_per_m2": -0.94, "asymmetry": 0.74, "Vzz_axis": "at 16° to its shortest bond (to O)", "isotope": "23Na", "quadrupole_coupling_size_MHz": 2.37, "highest_NQR_line_MHz": 1.29}, "Na2": {"Vzz_1e21_V_per_m2": 1.27, "asymmetry": 0.17, "Vzz_axis": "at 88° to its shortest bond (to O)", "isotope": "23Na", "quadrupole_coupling_size_MHz": 3.2, "highest_NQR_line_MHz": 1.61}, "Ra": {"Vzz_1e21_V_per_m2": 21.2, "asymmetry": 0.38}, "Si1": {"Vzz_1e21_V_per_m2": -3.51, "asymmetry": 0.94}, "Si2": {"Vzz_1e21_V_per_m2": -4.21, "asymmetry": 0.73}, "O1": {"Vzz_1e21_V_per_m2": 3.32, "asymmetry": 0.58, "isotope": "17O", "quadrupole_coupling_size_MHz": 2.06, "highest_NQR_line_MHz": 0.583}, "O2": {"Vzz_1e21_V_per_m2": 6.84, "asymmetry": 0.44, "isotope": "17O", "quadrupole_coupling_size_MHz": 4.23, "highest_NQR_line_MHz": 1.23}, "O3": {"Vzz_1e21_V_per_m2": 4.32, "asymmetry": 0.18, "isotope": "17O", "quadrupole_coupling_size_MHz": 2.68, "highest_NQR_line_MHz": 0.798}, "O4": {"Vzz_1e21_V_per_m2": 7.15, "asymmetry": 0.29, "isotope": "17O", "quadrupole_coupling_size_MHz": 4.43, "highest_NQR_line_MHz": 1.31}, "O5": {"Vzz_1e21_V_per_m2": 4.19, "asymmetry": 0.56, "isotope": "17O", "quadrupole_coupling_size_MHz": 2.59, "highest_NQR_line_MHz": 0.737}, "O6": {"Vzz_1e21_V_per_m2": 3.59, "asymmetry": 0.17, "isotope": "17O", "quadrupole_coupling_size_MHz": 2.22, "highest_NQR_line_MHz": 0.662}}}, "ground_state": {"method": "r²SCAN", "program": "dft", "energy_above_hull_meV_per_atom": 5, "magnetic_order": "none"}, "notes_on_the_results": {"notes": ["Where the asymmetry is near 1, Vzz's sign and axis say little."]}, "run_times": {"this_property": ["r²SCAN single point with electric field gradients (22 atoms, 120 k-points): 21 s on 16 vCPUs (Intel Xeon)."]}}